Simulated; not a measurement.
{"formula": "Fe2Co4AlSi", "space_group": "R-3m", "property": "phonon-limited electrical resistivity", "method": {"name": "Harmonic phonons and their coupling to each spin's electrons by linear response in PBEsol, without spin–orbit coupling, and then the Boltzmann equation with the spins held in the ground state's order, whose result our own script scales to the converged plasma energies", "program": "dft", "known_error": "It leaves out magnons and disorder of the spins, and in our tests it gave 0.24 to 0.79 times the measured resistivities of seven magnets that are ordered at 300 K, and Fe's current a polarisation of 21%, against 77% measured in a film (arXiv:2412.20531)."}, "notes": ["The mesh of phonons stands for a supercell 11 Å wide.", "The resistivity that is given without an axis is the inverse of the conductivity's mean over directions, any mean free path is a mean too, and each plasma energy a root mean square.", "The current is shared between the spins by Ziman's formula, as if only phonons scattered, and no collision flipped a spin.", "Magnons and disorder of the spins are left out. They add to the resistivity and mix the two spins' currents, the more so the nearer the ordering temperature is, which isn't calculated here.", "A magnet's phonons are interpolated plainly, with no correction from the mesh for the Fermi surface, which can put λ a fifth or more off.", "These numbers are for spins that are held in order, which can itself make directions differ. If the real crystal orders only below 300 K, or not at all, then at 300 K its current isn't polarised, and any disordered moments may scatter more than the phonons do.", "It's in PBEsol since we don't run r²SCAN's linear response on magnets.", "The remaining notes are on the crystal's structure and ground state.", "r²SCAN can give a metal moments that are too large, or that the real one lacks, and can choose the wrong order."], "caution": "Some of these results are doubtful; see the notes after them.", "structure": {"cell": {"a": 3.979, "c": 19.494}, "sites": [["Fe", "6c", 0, 0, 0.2507], ["Co", "6c", 0, 0, 0.1273], ["Co", "6c", 0, 0, 0.3775], ["Al", "3a", 0, 0, 0], ["Si", "3b", 0, 0, 0.5]], "relaxed_in": "r²SCAN", "starting_structure": "a guess, made by putting other elements into another crystal's structure, and relaxing or resizing it with learned potentials"}, "values": {"resistivity_300K_microohm_cm": 6.1, "resistivity_by_axis_300K_microohm_cm": {"a": 5.9, "c": 6.5}, "current_weighted_mean_free_path_300K_nm": 20, "currents_spin_polarisation_towards_the_majority_percent": 79, "largest_size_of_that_polarisation_along_any_direction_percent": 80, "carriers_by_spin": {"majority": {"plasma_energy_eV": 5.3, "states_at_fermi_level_per_eV_per_atom": 0.19, "electron_phonon_coupling_lambda": 0.17, "transport_electron_phonon_coupling": 0.18}, "minority": {"plasma_energy_eV": 1.5, "states_at_fermi_level_per_eV_per_atom": 0.16, "electron_phonon_coupling_lambda": 0.1, "transport_electron_phonon_coupling": 0.12}}}, "ground_state": {"method": "r²SCAN", "program": "dft", "energy_above_hull_meV_per_atom": 0, "magnetic_order": "ferromagnetic"}, "notes_on_the_results": {"notes": ["The values aren't for the structure given, but for the one to which it relaxes again in PBEsol, where its volume is 2.0% smaller. The moments within its atoms' spheres are 10% below the ground state's, and its net moment is 10.44 μB per formula unit, against the ground state's 11.00.", "Any mean free path isn't scaled to the converged plasma energies, and its convergence wasn't checked. With an eighth of the points on the mesh for the Fermi surface, the resistivity differs by up to 1%. For any spin that carries much of the current, the full mesh's density of states is within 3% of the converged one. The phonons' own mesh wasn't refined. At q = (0, 0, 1.5) and q = (0.5, 0, 0.5) in the reciprocal axes of the cell that is given, where a distortion would double the primitive cell, the phonons are merely interpolated, so an instability there could be missed."]}, "run_times": {"this_property": ["PBEsol single point, 2 runs (8 atoms, spin-polarised): 7 s (108 k-points) and 23 s (1,323 k-points) on 4 vCPUs (Intel Xeon).", "PBEsol relaxation (8 atoms, 500 k-points, spin-polarised, 5 steps): 8 s on 16 vCPUs (Intel Xeon).", "PBEsol DFPT electron–phonon coupling with its ground state and Boltzmann resistivity (8 atoms, 432 k-points, 16-point q-mesh, 8,192-point fine k- and q-mesh, spin-polarised): 33 min on 60 vCPUs (Intel Xeon).", "Together these used 33 vCPU-hours."]}}